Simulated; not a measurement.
{"formula": "Rh3IrB3", "space_group": "R-3", "property": "orbital make-up of the electronic states", "method": {"name": "r²SCAN, with Löwdin's projections of the states", "program": "our DFT code", "known_error": "In our tests on 61 crystals, our DFT code and VASP agreed within 0.05 eV on a centre and 1 point on a share nine times in ten, but another choice of orbitals often changes a share by 10 to 60% of itself, and typically moves a centre by 0.1 eV, or by 0.3 for an early metal's d and 0.7 for a metal's p."}, "notes": ["Our DFT code projects the states on free atoms' orbitals, made orthogonal by Löwdin's method, and our own script averages over energy, so counts and shares are approximate.", "A shell's centre is the mean energy of the middle 80% of its filled states, over all its element's atoms, and its marks are the means around their 10% and 90% points. Its count includes its share of the bonds, so a formally empty shell has one too.", "Energies are from the Fermi level, and states are counted down to −12 eV, or −17 for B 2p. A shell may have gaps between its marks, so its centre is a mean and needn't be a level. Weight in a distant band can pull a mark far out, and the centre too.", "Densities of states are of both spins, and are converged to about 5%, except beside narrow peaks and in dips. Those at the Fermi level are averaged over about 0.1 eV, so beside a steep edge they take in its tail.", "The rest of the states lies in shells that aren't named, such as most elements' outer s, or in no orbital, as between the atoms. Most metals' empty p shells aren't projected on, so their neighbours' counts and shares take in part of that weight.", "These states are calculated without spin–orbit coupling, which would split Ir 5d."], "values": {"filled_shells": {"Rh 4d": {"electrons_per_atom": 8.2, "centre_eV": -3.1, "lower_mark_eV": -6.2, "upper_mark_eV": -0.7}, "Ir 5d": {"electrons_per_atom": 7.8, "centre_eV": -4.18, "lower_mark_eV": -7.7, "upper_mark_eV": -1.0}, "B 2p": {"electrons_per_atom": 2.4, "centre_eV": -5.4, "lower_mark_eV": -8.9, "upper_mark_eV": -2.3}}, "states_at_the_fermi_level_per_eV_per_atom": 0.44, "mean_states_per_eV_per_atom_in_ranges_from_the_fermi_level": {"−1.5 to 0 eV": 0.77, "−0.3 to 0 eV": 0.51, "0 to 0.3 eV": 0.41, "0 to 1.5 eV": 0.35}, "shares_at_the_fermi_level_percent": {"Rh 4d": 66, "Ir 5d": 16, "B 2p": 10, "the rest": 8}, "states_at_the_fermi_level_per_eV_per_atom_of_its_element": {"Rh 4d": 0.68, "Ir 5d": 0.48, "B 2p": 0.1}}, "structure": {"cell": {"a": 6.645, "c": 12.1}, "sites": [["Rh", "18f", 0.0537, 0.2803, 0.0975], ["Ir", "6c", 0, 0, 0.2959], ["B", "18f", 0.025, 0.5929, 0.0659]], "relaxed_in": "r²SCAN", "starting_structure": "a calculated one from the Alexandria database"}, "ground_state": {"method": "r²SCAN", "program": "our DFT code", "energy_above_hull_meV_per_atom": 61, "magnetic_order": "none"}, "notes_on_the_results": {"notes": ["Within 1.5 eV of the Fermi level the density of states, per eV and atom and averaged over about 0.1 eV, is highest (1.11) at −0.80 eV. Within 1.5 eV of the Fermi level it is lowest (0.26) at +0.85 eV."]}, "run_times": {"this_property": ["Our DFT code, r²SCAN single point with density of states (14 atoms, 7×7×7 k-mesh, 13×13×13 k-mesh for the density of states): 23 s on 16 vCPUs (AMD EPYC)."]}}